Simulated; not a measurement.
{"property": "segregation of a dopant, solute or vacancy to a planar fault", "host": "Zr", "host_structure": "hcp", "fault": "I2 stacking fault on (0 0 0 1)", "guest": "Ir on a site of Zr", "series": ["Guests on sites of Zr at the I2 stacking fault on (0 0 0 1) in hcp Zr"], "definition": "A segregation energy is that of the cell with the guest at a site, less that with it at the reference, 11.6 Å from the fault's middle. A negative one means that the fault binds the guest.", "method": "r²SCAN, with plane waves and PAW, in a fixed periodic cell of 120 sites, in which the faults lie 26 Å apart and the guest 11.2 Å from its images. The learned potential PET-MAD, which knows no charge, relaxed 12 starts, with the guest or its neighbours pushed off each site. r²SCAN relaxed every atom, from each ideal site, keeping each start's symmetry. The plane waves faded out smoothly about a cutoff of 570 eV, with Gaussian smearing of 0.2 eV, and energies are taken to zero width. It was relaxed on 3×3×1 k-points, and its energy is on 6×6×2. The DFT code's search for lower electronic states ran on each final structure, on the coarser mesh, and included magnetic ones. PBEsol and RPBE repeated the main sites as single points on r²SCAN's structures, at 330 and 330 eV. The structures were scaled by 0.986 for PBEsol and 1.007 for RPBE, which brings the pure host to that functional's own volume. There is no spin–orbit coupling, and no vibration or temperature. Neighbours are listed out to 3.89 Å, or to 1.22 times the nearest one's distance if that is more.", "known_errors": "No segregation energy has been checked directly. The changes that they imply in an intrinsic fault's energy missed their check against four measured alloys of Cu and Ag, with 5 to 10% of solute: all fell, as measured, but the median error was 75% (8 mJ/m²), and the three of Cu fell too far. Wider or longer cells, or denser k-meshes, moved the energies of ten substitutional solutes in nonmagnetic elemental metals by 0.005 eV (5%) on average, and at most by 0.02. Larger cells weren't tried in compounds. A search with three times the starts and no symmetry changed one of 13 cases drawn at random, none of them an interstitial, by over 0.01 eV. That was Ni in TiN, by 0.06, which can leave its site in several directions. A metal's expansion is an estimate, corrected by the finer mesh's stress and a guessed stiffness, and can differ by 0.05 Å from its relaxed structure's.", "doubts": ["Some of these results are doubtful; see the notes after them."], "segregation_energy_on_the_site_nearest_the_fault's_middle_eV": {"r2SCAN": -0.22, "PBEsol": -0.094, "RPBE": -0.247}, "agreement": "The methods agree on the sign. They span 0.153, or 82% of their mean size.", "lowest_site_near_the_fault": {"height_ang": -3.88, "segregation_energy_eV": {"r2SCAN": -0.396, "PBEsol": -0.298, "RPBE": -0.309}}, "sites": [{"height_ang": -1.29, "segregation_energy_eV": {"r2SCAN": -0.22, "PBEsol": -0.094, "RPBE": -0.247}, "r2SCAN": {"without_the_guest": {"stacking": "cubic", "neighbours_ang": "6 Zr at 3.195, 6 Zr at 3.245"}, "neighbours_ang": "2 Zr at 2.700, 2 Zr at 2.795, 1 Zr at 2.880, 2 Zr at 3.298, 1 Zr at 3.563, 2 Zr at 3.657, 1 Zr at 3.680, 2 Zr at 3.803", "move_off_the_site_ang": 0.84, "segregation_on_the_coarser_mesh_eV": -0.262}}, {"height_ang": -3.88, "segregation_energy_eV": {"r2SCAN": -0.396, "PBEsol": -0.298, "RPBE": -0.309}, "r2SCAN": {"without_the_guest": {"stacking": "hexagonal", "neighbours_ang": "6 Zr at 3.195, 6 Zr at 3.245"}, "neighbours_ang": "2 Zr at 2.824, 2 Zr at 2.860, 2 Zr at 2.911, 1 Zr at 3.269, 1 Zr at 3.274, 2 Zr at 3.365, 2 Zr at 3.435", "move_off_the_site_ang": 0.04, "segregation_on_the_coarser_mesh_eV": -0.436}}, {"height_ang": -9.04, "segregation_energy_eV": {"r2SCAN": -0.028}, "r2SCAN": {"without_the_guest": {"stacking": "hexagonal", "neighbours_ang": "6 Zr at 3.185, 6 Zr at 3.245"}, "neighbours_ang": "2 Zr at 2.864, 2 Zr at 2.874, 2 Zr at 2.926, 1 Zr at 3.237, 1 Zr at 3.271, 2 Zr at 3.341, 2 Zr at 3.390", "move_off_the_site_ang": 0.02, "segregation_on_the_coarser_mesh_eV": -0.038}}, {"height_ang": -11.62, "role": "the reference", "stands_at_eV": 0.0, "r2SCAN": {"without_the_guest": {"stacking": "hexagonal", "neighbours_ang": "6 Zr at 3.187, 6 Zr at 3.245"}, "neighbours_ang": "2 Zr at 2.878, 2 Zr at 2.883, 2 Zr at 2.944, 2 Zr at 3.236, 2 Zr at 3.331, 2 Zr at 3.376", "move_off_the_site_ang": 0.02}}], "change_in_the_fault's_energy_for_each_percent_of_those_sites_mJ_per_m2": {"about": "It's an estimate for dilute guests spread at random, with no segregation. One part sums the energies on the 4 atomic planes of Zr nearest the fault, and is uncertain by about 2.0, from the reference alone. The other is from the clean fault's energies in the DFT code under biaxial strains of ±2%, as each per cent changes the lattice by −0.194%, taken as alike along all axes.", "r2SCAN": -23.3, "its_parts": {"from_the_sites": -21.7, "from_the_lattice": -1.6}}, "relaxation_volume_at_the_reference_from_the_cell's_pressure_r2SCAN_ang3": -13.7, "clean_fault_r2SCAN": {"energy_mJ_per_m2": 286, "expansion_along_the_normal_ang": 0.04, "volume_for_each_site_ang3": 23.54}, "perfect_crystal_r2SCAN": {"space_group": "P6_3/mmc (194)", "unstrained_cell_to_which_the_indices_refer": {"a_ang": 3.245, "b_ang": 3.245, "c_ang": 5.155, "alpha": 90.0, "beta": 90.0, "gamma": 120.0}, "bulk_modulus_at_fixed_shape_and_sites_GPa": 95}, "structures_r2SCAN": {"about": "The atoms are those nearest the guest, in Å from it, with z along the fault's normal.", "cell_ang": [[9.734, -5.62, 0.0], [0.0, 11.24, 0.0], [-1.622, -0.937, 25.819]], "at_a_height_of_-1.29_ang": ["Ir 0.000 0.000 0.000", "Zr 0.998 2.497 0.242", "Zr 2.662 -0.384 0.242", "Zr 0.818 -1.373 -2.293", "Zr -0.780 1.395 -2.293", "Zr 0.873 0.504 2.698", "Zr 0.974 -3.139 0.268", "Zr -2.231 2.413 0.268", "Zr -2.320 -1.339 -2.349", "Zr -0.690 -2.244 2.804", "Zr -2.288 0.524 2.804", "Zr 2.495 1.441 -2.289", "Zr -2.209 -3.087 0.235", "Zr -3.778 -0.369 0.235", "Zr 2.633 -2.281 2.864", "Zr -0.659 3.421 2.864", "Zr -0.717 -4.192 -2.358", "Zr -3.989 1.475 -2.358", "Zr 4.233 2.444 0.279", "Zr 4.150 -1.353 -2.321", "Zr 0.903 4.271 -2.321", "Zr -0.709 -0.409 -4.884", "Zr 2.555 3.351 2.851", "Zr 4.180 0.538 2.851", "Zr -0.658 5.296 0.265", "Zr 4.257 -3.218 0.265", "Zr -3.920 -2.263 2.844", "Zr 2.519 -4.126 -2.313", "Zr -2.314 4.245 -2.313", "Zr 0.913 2.400 -4.898"], "at_the_reference": ["Ir 0.000 0.000 0.000", "Zr 1.498 -0.877 2.296", "Zr -0.010 1.736 2.296", "Zr 1.493 -0.876 -2.306", "Zr -0.012 1.732 -2.306", "Zr -1.347 -2.618 -0.004", "Zr -2.941 0.142 -0.004", "Zr -1.622 -0.936 2.639", "Zr -1.621 -0.936 -2.640", "Zr 1.798 2.804 -0.006", "Zr 3.327 0.155 -0.006", "Zr 1.693 -2.921 -0.006", "Zr -1.683 2.926 -0.006", "Zr 0.009 -3.779 2.591", "Zr -3.268 1.897 2.591", "Zr 0.009 -3.780 -2.601", "Zr -3.269 1.898 -2.601", "Zr 3.316 1.915 2.585", "Zr 3.315 1.914 -2.592", "Zr 0.042 0.024 5.033", "Zr 0.038 0.022 -5.050", "Zr -4.711 -2.720 -0.005", "Zr -4.819 -0.898 2.545", "Zr -3.188 -3.724 2.545", "Zr 4.867 -0.927 -2.547", "Zr 1.631 4.679 -2.547", "Zr 3.251 -3.727 2.606", "Zr -1.602 4.679 2.606", "Zr 0.037 5.591 -0.005", "Zr 3.251 -3.726 -2.609"]}, "notes_on_the_results": {"doubts": ["The two farthest sites differ by 0.028 eV, or 7% of the largest energy near the fault, so the reference is that uncertain.", "The lowest form found isn't the same at every site, so a lower one may have been missed at some."]}, "run_times": ["r²SCAN relaxation of the perfect crystal, in the DFT code (2 atoms): 15 s on 8 vCPUs (AMD EPYC).", "r²SCAN relaxation of a fault, with single points of it and of the perfect crystal, in the DFT code (10 atoms): 122 s on 16 vCPUs (AMD EPYC).", "a search of a guest's sites and forms on the learned potential PET-MAD (120 atoms): 33 s on 16 vCPUs (AMD EPYC).", "r²SCAN runs of the wide cell without a guest, in the DFT code, 2 runs (120 atoms): 182 to 317 s each on 16 vCPUs (AMD EPYC 9755).", "r²SCAN relaxation and single point of a guest at one site, in the DFT code, 4 runs (120 atoms): 2,174 to 3,292 s each on 16 vCPUs (AMD EPYC 9755, Intel Xeon, Intel Xeon 6975P-C).", "PBEsol search for the perfect crystal's volume, in the DFT code (2 atoms): 27 s on 8 vCPUs (Intel Xeon).", "PBEsol single points on r²SCAN's structures, in the DFT code, 3 runs (120 atoms): 491 to 698 s each on 16 vCPUs (AMD EPYC 9755, Intel Xeon 6975P-C).", "RPBE search for the perfect crystal's volume, in the DFT code (2 atoms): 25 s on 8 vCPUs (Intel Xeon).", "RPBE single points on r²SCAN's structures, in the DFT code, 3 runs (120 atoms): 656 to 825 s each on 16 vCPUs (AMD EPYC 9755, Intel Xeon 6975P-C)."]}